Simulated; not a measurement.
{"title": "GeF₄ leaving (*Si)GeF₃, with a neighbour's F, on Si₀.₅Ge₀.₅(100)-(2×1), with one F on each dimer atom (after 2 F₂), at site 5", "sort": "elimination of a saturated product", "process": "chemical etching, by neutral molecules or atoms in a vacuum, with no ions, light or solvent", "equation": "(*Si)GeF₃ + *Ge–F → *Si + *Ge + GeF₄(g)", "notation": "A star marks an atom that is bound to the rest of the solid, a dot a dangling bond, and (g) one molecule or atom in the gas.", "surface": "Si₀.₅Ge₀.₅(100)-(2×1), with one F on each dimer atom. It was made from the H-ended face, with F in place of each H. The surface had already been through (*Ge)(*Si)(*SiF)GeF + F₂(g) → (*Ge)(*Si)GeF₂ + *SiF₂. Then came (*Ge)(*Si)GeF₂ + F₂(g) → (*Si)GeF₃ + *GeF. Each earlier step gave the lowest such product that a search found, whatever its barrier.", "series": [{"series": "A surface atom takes a neighbour's end group (the atom's end groups: F₃; the atom's bonds to the solid: 1; the earlier steps: 2 × F₂; the group that moves: F)", "what_changes": "the surface and its site", "here": "Si₀.₅Ge₀.₅(100)-(2×1), with one F on each dimer atom; site 5; (*Si)GeF₃"}, {"series": "A surface atom takes a neighbour's end group (the surface: Si₀.₅Ge₀.₅(100)-(2×1), with one X on each dimer atom; the site: atom 54, (*Si)GeX₃; the atom's end groups: X₃; the atom's bonds to the solid: 1; the earlier steps: 2 × X₂; the group that moves: X)", "what_changes": "the halogen X", "here": "F"}], "method": {"slab": "The slab was cut from the bulk crystal, with 7 atomic layers and an H-capped back. The lowest 2 layers and their H are held. For this record DFT relaxed all but the 32 held atoms of the slab's 84 (Ge₂₈Si₂₈H₁₆F₁₂), in a periodic cell of 11.07 by 11.07 Å at 90° (1.22 nm²) that is 25 Å high. The cell's sides and the held atoms' places were set beforehand, with our DFT code, another plane-wave PAW code.", "dft": "Plane-wave PAW DFT in VASP 6.6.1, with a cutoff of 500 eV, a 2×2 mesh of k-points shifted from Γ by 0.5 and 0.5 of a step, Gaussian smearing of 0.01 eV and a dipole correction. Each gas is one molecule in a box, at the same cutoff. The PAW datasets are VASP's F_GW_new, Ge_GW, Ge_d, H_GW and Si, whose projectors are applied in real space on slabs. Of an element's two, the one with the d shell as valence is for its atoms in the bonds that the search named, those that leave, those bound to N, O or F before the step, and a gas's. Structures were converged on r²SCAN+rVV10's own forces, to 0.03 eV/Å unless a doubt says otherwise, by our optimiser, in which a learned potential only chooses the next point. Each energy is then a single point from a fresh start, with its total moment held at a whole number. Where a closed shell on a slab had orbitals that polarise easily, or a narrow gap, a start with opposed moments was tried too, and a triplet if that won, if the gap was narrow or, in r²SCAN+rVV10, if one atom had filled and empty levels close together. A molecule with a small gap was tried at other total moments. Other methods began from r²SCAN+rVV10's moments, and on a slab kept an open shell's total. The lowest state is given, and that search can miss a lower one. The values in HSE06-D3(BJ), rev-vdW-DF2 and RPBE are such single points on r²SCAN+rVV10's structures, and not those methods' own minima or saddles. RPBE has no dispersion term, so can put a state that dispersion binds, as it does a large adsorbed molecule, far too high. Short launches in RPBE start each run, seed its spins, and print the charges of r²SCAN+rVV10's orbitals, which they then hold still. Their energies and forces, of which VASP can warn, aren't used. HSE06's exact exchange is on VASP's coarser grid (PRECFOCK = Fast), which by an estimate puts about 1% of such cases off by 0.02 to 0.05 eV, or over 10% of a small value.", "search": "Paths were searched with the potential PET-MAD (PET-MAD-S 1.6, learned from r²SCAN without spin), with D3(BJ) added. From 2 choices of reacting atoms it relaxed 96 poses with the bonds half made, tried to climb from 5 of them to saddles, and drove the bonds from 10 other starts, and found 9 paths, repeats included. 4 of the lowest paths were then tried in DFT. The record gives the lowest, preferring those without side reactions. Each saddle has a negative curvature in DFT, and was followed down on both sides. A lower path, or another reaction altogether, may exist. Beside those counts, a second search from 23 new starts, with another learned potential, offered DFT two further paths. The path that is given came from it. The lowest product was also sought by a second search, from new starts.", "clusters": "A value “on a cluster” is the slab's in HSE06-D3(BJ), plus the named method's less HSE06-D3(BJ)'s on H18F4Ge6Si6, which is cut from each structure around the reacting atoms, with H on its 18 cut bonds. A gas is its own cluster. Those runs are PySCF's, all-electron and scalar-relativistic (X2C), with density fitting and no counterpoise correction. The functionals are in x2c-TZVPPall with added diffuse functions, and the VV10 and rVV10 terms are evaluated on densities that were converged without them. Whatever the cluster leaves out, such as most of a molecule's binding by dispersion, stays the hybrid's. As a test of the cut, the change from r²SCAN+rVV10 to HSE06-D3(BJ) in the reaction energy differs by 0.13 eV between cluster and slab, or 8% of that value. In six steps of deposition, ωB97M-V's values on a cluster lay a mean 0.07 eV (6%) from its values on the whole slab in our DFT code, mostly binding more, and 0.19 eV (25%) for one adsorption.", "zero_point_terms": "They are harmonic, from the vibrations of 13 atoms at and around the reacting bonds, with all the others held. DFT's are from central differences of 0.03 Å, which soften the turning of an X–H, so that a free H₂'s or HF's reads up to about 200i cm⁻¹. "}, "known_errors": ["Against seven measured activation energies of eliminations from silanes, halodisilanes and germanes in the gas, r²SCAN+rVV10 with zero-point terms was off by 0.18 eV on average (8%), and missed our mark on the changes between like reactions (0.28 eV off, or about 100% of their mean size). On those molecules ωB97M-V (7%) and CCSD(T) (5%) met our marks. Taking SiF₂, SiCl₂, GeCl₂ or GeBr₂ out of a whole dimer on a perfect (100) terrace needed about twice the energy that their measured desorption temperatures imply (2.1 eV or 93% more, for an assumed prefactor of 10¹⁴ per second), which missed our mark, so a real face probably loses them by another route. These checks, and any counts of repeated searches, are from calculations in our DFT code, another code. The quickest 26 of 28 steps that were searched afresh in both codes had the same sort of outcome, though in one a search found only a part of the path. Their r²SCAN+rVV10 barriers and other energies differed by a mean 0.018 eV (under 2%), and by at most 0.05 eV but for two reaction energies (0.13 and 0.28 eV), whose searches probably found different products. The other 2 weren't compared.", "In a random 44 steps with a whole barrier, a harder search from another seed moved that by a mean 0.04 eV (3%), and lowered no highest saddle by over 0.05 eV, but in two it found only a barrier 0.3 or 0.5 eV (5 or 48%) higher. Of eight with a partial or stray path, it lowered one by 1.05 eV (75% of those barriers' mean). Of 11 with no barrier, it gave a saddle in one. ", "Energies are electronic ones, extrapolated to no smearing, with no zero-point, thermal or entropy terms and no spin–orbit coupling. They hold for this slab and coverage, and the slab's size wasn't varied for this case.", "A surface that earlier steps prepared may not be in its lowest form. ", "The earlier steps leave the group in a pit, where its neighbours' new atoms can press on it, and its leaving relieves that strain. "], "doubts": ["The alloy is one random arrangement, with each layer half Ge and every dimer Si–Ge, whereas Ge gathers at a real face.", "Some of these results are doubtful; see the notes after them."], "reacting_bonds": {"mechanism_searched": "The reacting Ge atom takes F from a nearby atom, and leaves. The two atoms that lose a bond are free to join.", "site_and_mechanism": "from a nearby atom", "bonds_to_form": ["Ge54–F84"], "bonds_to_break": ["Ge46–F84", "Ge54–Si43"], "pairs_that_the_search_drew_together": ["Ge46–Si43"]}, "outcome": "One saddle was found on the path. The step's largest rise is from the surface before the step to the products apart.", "values": [{"quantity": "barrier, for a later part of the step", "definition": "The energy of the saddle less that of the surface before the step.", "eV": {"r²SCAN+rVV10": 1.7, "HSE06-D3(BJ)": 1.64, "rev-vdW-DF2": 1.43, "RPBE": 1.13, "ωB97M-V on a cluster": 1.96}, "agreement": "The slab's 3 methods with dispersion span 0.27 eV, or 16% of r²SCAN+rVV10's value.", "zero_point_term_to_add_eV": {"r²SCAN+rVV10": -0.03}}, {"quantity": "reverse barrier, for a part of the step", "definition": "The energy of the saddle less that of the path's end.", "eV": {"r²SCAN+rVV10": 0.47, "HSE06-D3(BJ)": 0.57, "rev-vdW-DF2": 0.54, "RPBE": 0.76, "ωB97M-V on a cluster": 0.55}, "agreement": "The slab's 3 methods with dispersion span 0.10 eV, or 21% of r²SCAN+rVV10's value.", "zero_point_term_to_add_eV": {"r²SCAN+rVV10": 0.0}}, {"quantity": "largest rise", "definition": "Each method's own largest rise from one state to a later one, between the reactants and the products, among the states that it calculated. In r²SCAN+rVV10 it's from the surface before the step to the products apart.", "eV": {"r²SCAN+rVV10": 1.77, "HSE06-D3(BJ)": 1.64, "rev-vdW-DF2": 1.43, "RPBE": 1.13, "ωB97M-V on a cluster": 1.96}, "agreement": "The slab's 3 methods with dispersion span 0.34 eV, or 19% of r²SCAN+rVV10's value.", "zero_point_term_to_add_eV": {"r²SCAN+rVV10": -0.05}}, {"quantity": "reaction energy", "definition": "The energy of the products apart less that of the surface before the step. It's negative where the step releases energy. The surface after is the lowest of 2 relaxed forms.", "eV": {"r²SCAN+rVV10": 1.77, "HSE06-D3(BJ)": 1.52, "rev-vdW-DF2": 1.29, "RPBE": 0.06, "ωB97M-V on a cluster": 1.85}, "agreement": "The slab's 3 methods with dispersion agree on the sign, and span 0.48 eV, or 27% of r²SCAN+rVV10's value. RPBE, without dispersion, has the same sign as r²SCAN+rVV10.", "zero_point_term_to_add_eV": {"r²SCAN+rVV10": -0.05}}, {"quantity": "reaction energy before anything leaves", "definition": "The energy of the path's end less that of the surface before the step.", "eV": {"r²SCAN+rVV10": 1.23, "HSE06-D3(BJ)": 1.07, "rev-vdW-DF2": 0.89, "RPBE": 0.37, "ωB97M-V on a cluster": 1.41}, "agreement": "The slab's 3 methods with dispersion agree on the sign, and span 0.34 eV, or 28% of r²SCAN+rVV10's value. RPBE, without dispersion, has the same sign as r²SCAN+rVV10.", "zero_point_term_to_add_eV": {"r²SCAN+rVV10": -0.03}}, {"quantity": "desorption energy of what leaves", "definition": "The energy of the products apart less that of the path's end. It includes the surface's relaxation afterwards, and no barrier to it was searched for.", "eV": {"r²SCAN+rVV10": 0.54, "HSE06-D3(BJ)": 0.44, "rev-vdW-DF2": 0.4, "RPBE": -0.31, "ωB97M-V on a cluster": 0.44}, "agreement": "The slab's 3 methods with dispersion agree on the sign, and span 0.14 eV, or 26% of r²SCAN+rVV10's value. RPBE, without dispersion, has the opposite sign to r²SCAN+rVV10.", "zero_point_term_to_add_eV": {"r²SCAN+rVV10": -0.02}}], "notes": ["A separate search over sites and conformers found no product of this equation alone that lies more than 0.05 eV below this path's.", "No rate is given, since the barrier or the vibrations that were calculated don't support one."], "states": {"about": "All of these are r²SCAN+rVV10's, unless a key names another method. An atom's number is its place in the cell, and a bonded neighbour is any atom within about 1.3 times the sum of the covalent radii, which at a saddle can be a mere contact. Energies count from the surface before the step, with any arriving gas far away. An imaginary wavenumber is from DFT's curvature along a direction that the optimiser's model gave, so its size is roughly a lower limit. A slab's gap and edges are those of the whole thin slab at its k-points, surface states and underside included, so they aren't the material's own. Those points omit Γ, so they can overstate even the slab's gap, and serve only to compare states. Where a molecule has no bound empty level, its LUMO is a state of its box. The dipole is the whole cell's, and is positive where its positive end is on top. Bader's charges are left out where their basins were doubtful, and on a slab with covalent bonds between like atoms, where their signs can mislead. Hirshfeld's are on another scale, and are usually several times smaller. ", "in_order": [{"state": "the surface before the step", "is": "a minimum", "energy_eV": 0.0, "lengths_Å": {"Ge54–F84": 2.27, "Ge46–F84": 1.84, "Ge54–Si43": 2.37, "Ge46–Si43": 4.29}, "bonded_neighbours_Å": {"Si43": "Si51 2.34, Si34 2.36, Si35 2.37, Ge54 2.37", "Ge46": "F84 1.84, Si53 2.37, Ge38 2.42, Ge33 2.45", "Ge54": "F78 1.70, F81 1.76, F83 1.76, F84 2.27, Si43 2.37", "F84": "Ge46 1.84, Ge54 2.27"}, "hirshfeld_charges_e": {"Si43": 0.01, "Ge46": 0.16, "Ge54": 0.49, "F84": -0.18}, "gap_eV": {"r²SCAN+rVV10": 1.66, "HSE06-D3(BJ)": 2.08}, "band_edges_from_the_vacuum_eV": {"r²SCAN+rVV10": {"highest_filled": -7.29, "lowest_empty": -5.63}, "HSE06-D3(BJ)": {"highest_filled": -7.63, "lowest_empty": -5.55}}, "dipole_e_Å": -1.53}, {"state": "the path's start", "is": "a minimum", "energy_eV": 0.0, "lengths_Å": {"Ge54–F84": 1.7, "Ge46–F84": 4.3, "Ge54–Si43": 2.38, "Ge46–Si43": 4.28}, "other_bonds_since_the_reactants": "Ge46–F81 formed"}, {"state": "the saddle", "is": "a saddle", "energy_eV": 1.7, "lengths_Å": {"Ge54–F84": 1.71, "Ge46–F84": 4.58, "Ge54–Si43": 2.99, "Ge46–Si43": 3.84}, "angles_deg": {"Ge46–F84–Ge54": 61, "Si43–Ge54–F84": 80}, "bonded_neighbours_Å": {"Si43": "Si34 2.37, Si35 2.37, Si51 2.37, Ge54 2.99", "Ge46": "Si53 2.40, Ge38 2.42, Ge33 2.43", "Ge54": "F78 1.70, F84 1.71, F83 1.73, F81 1.75, Si43 2.99", "F84": "Ge54 1.71"}, "hirshfeld_charges_e": {"Si43": -0.06, "Ge46": 0.11, "Ge54": 0.66, "F84": -0.19}, "gap_eV": {"r²SCAN+rVV10": 0.77, "HSE06-D3(BJ)": 1.13}, "dipole_e_Å": -1.47}, {"state": "the path's end", "is": "a minimum", "energy_eV": 1.23, "lengths_Å": {"Ge54–F84": 1.69, "Ge46–F84": 4.16, "Ge54–Si43": 4.01, "Ge46–Si43": 3.12}, "bonded_neighbours_Å": {"Si43": "Si35 2.37, Si34 2.39, Si51 2.43", "Ge46": "Ge38 2.45, Ge33 2.47, Si53 2.50", "Ge54": "F78 1.68, F84 1.69, F81 1.71, F83 1.71", "F84": "Ge54 1.69"}, "hirshfeld_charges_e": {"Si43": 0.02, "Ge46": 0.02, "Ge54": 0.75, "F84": -0.19}, "gap_eV": {"r²SCAN+rVV10": 0.7, "HSE06-D3(BJ)": 1.06}, "dipole_e_Å": -1.14}, {"state": "the surface after the step", "is": "a minimum", "lengths_Å": {"Ge46–Si43": 3.1}, "bonded_neighbours_Å": {"Si43": "Si35 2.37, Si34 2.39, Si51 2.44", "Ge46": "Ge38 2.46, Ge33 2.47, Si53 2.51"}, "hirshfeld_charges_e": {"Si43": 0.03, "Ge46": 0.02}, "gap_eV": {"r²SCAN+rVV10": 0.68, "HSE06-D3(BJ)": 1.04}, "band_edges_from_the_vacuum_eV": {"r²SCAN+rVV10": {"highest_filled": -6.91, "lowest_empty": -6.23}, "HSE06-D3(BJ)": {"highest_filled": -7.22, "lowest_empty": -6.18}}, "dipole_e_Å": -1.24}, {"state": "the leaving gas", "is": "a molecule of GeF₄", "lengths_Å": {"Ge54–F84": 1.69}, "bonded_neighbours_Å": {"Ge54": "F78 1.69, F84 1.69, F81 1.69, F83 1.69", "F84": "Ge54 1.69"}, "hirshfeld_charges_e": {"Ge54": 0.79, "F84": -0.2}, "homo_lumo_gap_eV": {"r²SCAN+rVV10": 8.15, "HSE06-D3(BJ)": 9.75}}]}, "structures": {"about": "Positions in Å of the reacting groups and the atoms that hold them, with the vacuum along +z. The minima and saddles are r²SCAN+rVV10's. The slab is periodic in its plane, so two bonded atoms may be printed a cell apart.", "the path's start": "Ge33 2.77 5.49 12.60; Si34 5.62 8.33 12.59; Si35 2.70 10.97 12.47; Ge38 -0.08 8.33 12.36; Si43 4.26 9.81 13.83; Ge46 1.15 6.87 13.83; Si51 5.08 11.58 15.13; Si53 -0.57 6.01 15.21; Ge54 3.86 8.38 15.70; F78 3.59 6.66 15.43; F81 1.77 8.30 14.80; F83 5.56 8.22 16.14; F84 3.09 8.75 17.17", "the saddle": "Ge33 2.78 5.45 12.56; Si34 5.52 8.34 12.65; Si35 2.75 10.97 12.48; Ge38 0.01 8.40 12.42; Si43 3.98 9.58 13.95; Ge46 1.27 6.87 13.82; Si51 4.96 11.40 15.11; Si53 -0.52 6.06 15.20; Ge54 3.86 8.22 16.61; F78 3.99 7.52 18.15; F81 2.94 6.97 15.80; F83 5.51 8.27 16.11; F84 3.03 9.68 16.97", "the path's end": "Ge33 2.74 5.52 12.62; Si34 5.51 8.27 12.64; Si35 2.71 10.98 12.41; Ge38 0.04 8.37 12.41; Si43 3.83 9.47 13.85; Ge46 1.62 7.28 13.94; Si51 4.82 11.29 15.13; Si53 -0.29 6.22 15.14; Ge54 4.08 7.46 17.31; F78 4.68 6.92 18.78; F81 3.20 6.26 16.48; F83 5.29 8.05 16.27; F84 3.01 8.75 17.57"}, "notes_on_the_results": {"doubts": ["At the path's start Ge46–F84 parted already. No saddle was located for that, and one may lie higher."]}, "run_times": ["search for the lowest product with the learned potential PET-MAD and D3(BJ), 3 runs (82 to 84 atoms): 108 to 332 s each on 16 vCPUs (AMD EPYC, Intel Xeon).", "relaxations with the learned potential PET-MAD and D3(BJ) (84 atoms): 202 s on 8 vCPUs (AMD EPYC).", "search for the step's paths with the learned potential PET-MAD and D3(BJ) (84 atoms): 1,484 s on 16 vCPUs (AMD EPYC).", "starts for a second search with the learned potential PET-MAD and D3(BJ) (84 atoms): 183 s on 8 vCPUs (AMD EPYC).", "searches for saddles and their ends with a learned potential, and not DFT (84 atoms): 34 s on one shared H100.", "single points on a second search's paths with the learned potential PET-MAD and D3(BJ) (84 atoms): 46 s on 4 vCPUs (Intel Xeon).", "first guesses at the step's saddles with the learned potential PET-MAD and D3(BJ) (84 atoms): 282 s on 16 vCPUs (AMD EPYC).", "relaxations with a learned potential, and not DFT (79 atoms): 3 s on one shared H100.", "checks of the proposed structures with the learned potential PET-MAD and D3(BJ) (84 atoms): 30 s on 8 vCPUs (Intel Xeon).", "single points of a molecule or a capped cluster in HSE06-D3(BJ), ωB97M-V, r²SCAN+rVV10, in a triple-zeta basis, in PySCF, 3 runs (34 atoms): 475 to 531 s each on 32 vCPUs (AMD EPYC, Intel Xeon).", "single points of a molecule or a capped cluster in HSE06-D3(BJ), ωB97M-V, r²SCAN+rVV10, in a triple-zeta basis, in PySCF (29 atoms): 503 s on 16 vCPUs (AMD EPYC).", "single points of a molecule or a capped cluster in HSE06-D3(BJ), ωB97M-V, r²SCAN+rVV10, in a triple-zeta basis, in PySCF (5 atoms): 34 s on 8 vCPUs (AMD EPYC)."]}